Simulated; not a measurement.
{"material": "amorphous Hf₂Si₂O₅N₂", "defect": "Pt in place of Si", "method": "These results are calculated by density functional theory, in the hybrid HSE06 unless a key names another functional. The film is modelled by 6 periodic cells, with no surface, which were chosen from 12 for a low energy, a wide gap and few dangling bonds. First the learned potential PET-MAD-S 1.6 quenched them from the melt at about 70 K/ps, with springs to keep hot anions from pairing. r²SCAN then aged each by keeping whichever of over 100 local disturbances lowered it, and r²SCAN+rVV10 relaxed it to zero stress. Plain r²SCAN then relaxed its atoms once more. Each site is a random Si atom of a cell. The film only relaxes about the defect, and isn't melted or annealed with it, so an impurity that was there during growth may be bonded otherwise. Our plane-wave PAW DFT code relaxed each charge at fixed volume and spin, first in r²SCAN (500 eV) from distorted starts and from the neighbouring charges' structures, and then in HSE06 (450 eV) from the best of those, at Γ. Spin–orbit coupling and zero-point motion are left out. Charged cells have Kumagai and Oba's correction, and vertical levels that of Gake et al., both in our own code, with the film's dielectric constants from perturbation theory in r²SCAN, at Γ in one to three of its cells.", "known_error": "In our tests, mostly on vacancies, H and main-group guests in oxides and nitrides, a site's thermodynamic level in HSE06 moved by 0.05 eV in VASP at the same structures (root mean square), by 0.2 in a cell four times as large, and by 0.2 with 60% more starts, which moved a mean of six sites by 0.1. Most hardly moved, and a few by 1 eV or more. Those starts moved HSE06's vertical levels by 0.4 eV, and formation energies in both HSE06 and r²SCAN by 0.2, apart from two sites in Si₃N₄. Where we compared them, HSE06's gaps of such cells lay from about 1.5 eV under measured ones (SiO₂ and AlN) to about 1 over (Nb₂O₅), so whether a level near an edge is in a real film's gap isn't settled.", "check_against_measurements": "We found no measured level of an identified defect in an amorphous nitride. In HSE06, eleven vertical levels in amorphous oxides were 0.9 eV from measured absorption, photoemission and detrapping energies (root mean square), which misses our bar of 0.6, though an absorption also has the attraction that these leave out. The error in a change was 1.2 eV, against 2.1 for predicting none. HSE06's thermodynamic levels in two silicate glasses failed against redox potentials in melts: under 80% of pairs were in order, and changes were worse than predicting none. A melt compensates each charge and these cells don't, and the errors follow the defect's charge, by about 1 eV for each unit.", "definitions": "A level is the Fermi level at which two relaxed charges are equal in energy, whatever barrier lies between them. A vertical level keeps the atoms of its first charge, and has no attraction between electron and hole. Each method's edges are its own highest filled and lowest empty levels of the same cell with nothing added. They can be tail states, and they and the film's own traps can lie on the miscoordinated atoms that a fast quench leaves. U is the level at which a charge gains an electron less that at which it loses one. It is given only at sites where every carrier is on or beside the defect, and the spin on the Pt changes in both steps with no bond between anions made or broken, so its mean needn't be the difference of the mean levels. A carrier counts as spread if under about half of it lies in a sphere of 15 atoms' volume. So small a cell can't hold a shallow, hydrogen-like state. A state with no unpaired electron is spin-restricted. Each method has its own state of each charge, which is the lowest that it found, except that one with a spread carrier has to be 0.7 eV lower to count, and one with a carrier trapped elsewhere 0.5 eV. Charges that weren't tried can be lower, as the film itself can trap further carriers. A bond is any contact within 0.45 Å of the covalent radii's sum that no third atom bridges at over 80°. Formation energies have the Fermi level at the method's own valence edge, and exchange atoms with fcc Pt and Si. They leave out what the glass itself gained, where undoing the defect shows a gain. If the Pt held all the change, its formal valence would be the charge plus 4. An atom's spin or share is that in its Voronoi cell.", "charges_tried": ["+1", "0", "−1", "−2", "−3"], "charges_left_out_as_too_large_for_the_cell": ["−4"], "site": "1 of 6", "place_angstrom": [5.96, 10.59, 0.13], "bonds_of_the_Si_that_was_there_in_r2scan": "N at 1.66, N at 1.69, N at 1.71, O at 1.72 Å", "the_host_cells_atoms_by_number_of_bonds_in_r2scan": {"Hf": {"5": 2, "6": 12, "7": 4, "8": 2}, "N": {"3": 13, "4": 7}, "O": {"2": 14, "3": 32, "4": 4}, "Si": {"4": 19, "5": 1}}, "structure_before_relaxing_made_from_the_r2scan_host": {"lattice_angstrom": [[10.863, -0.011, -0.057], [-0.015, 11.334, -0.1], [-0.055, -0.101, 10.907]], "positions_angstrom": {"Hf1": [5.56, 5.99, 1.09], "Hf2": [10.49, 3.2, 0.88], "Hf3": [9.52, 10.22, 4.13], "Hf4": [1.74, 9.05, 3.22], "Hf5": [0.62, 1.36, 3.34], "Hf6": [0.44, 8.53, 8.6], "Hf7": [5.23, 2.88, 7.37], "Hf8": [8.93, 10.75, 7.78], "Hf9": [5.59, 2.89, 0.11], "Hf10": [8.07, 7.49, 9.51], "Hf11": [2.62, 6.98, -0.05], "Hf12": [9.38, 11.02, 0.49], "Hf13": [0.85, 6.94, 5.87], "Hf14": [4.26, 0.03, 8.98], "Hf15": [10.67, 5.39, 9.51], "Hf16": [6.47, 11.1, 5.69], "Hf17": [3.27, 2.99, 2.27], "Hf18": [4.59, 8.29, 8.82], "Hf19": [2.56, 3.46, 9.36], "Hf20": [7.2, 9.18, 2.26], "N21": [7.0, 2.75, 9.11], "N22": [5.1, 4.14, 2.03], "N23": [2.23, 5.58, 9.17], "N24": [4.67, 9.85, 10.13], "N25": [9.68, 6.85, 2.06], "N26": [2.04, 5.26, 6.29], "N27": [10.22, 7.36, 10.27], "N28": [6.91, 11.38, 7.78], "N29": [9.02, 3.53, 5.25], "N30": [5.99, 0.71, 10.44], "N31": [1.25, 2.93, 7.61], "N32": [9.37, 4.76, 0.18], "N33": [6.93, 4.03, 6.92], "N34": [4.03, 9.88, 7.51], "N35": [10.29, 5.86, 4.64], "N36": [5.71, 10.43, 1.79], "N37": [9.92, 0.91, 4.51], "N38": [3.99, 7.01, 7.16], "N39": [10.77, 8.49, 4.27], "N40": [1.44, 8.73, 6.78], "O41": [5.97, 8.06, 5.44], "O42": [4.52, 6.98, 10.51], "O43": [7.49, 5.12, 2.25], "O44": [2.63, 1.54, 3.88], "O45": [8.59, 0.45, 9.8], "O46": [7.48, 9.78, 0.13], "O47": [3.98, 4.35, 7.9], "O48": [4.36, 6.35, 4.48], "O49": [6.58, 3.48, 4.19], "O50": [6.21, 7.43, 2.85], "O51": [7.31, 10.29, 3.91], "O52": [8.21, 5.63, 8.79], "O53": [10.8, 1.52, 9.41], "O54": [7.52, 6.92, 0.5], "O55": [7.28, 5.79, 4.95], "O56": [7.12, 2.6, 1.53], "O57": [4.32, 2.18, 9.01], "O58": [5.87, 4.69, 10.51], "O59": [2.36, 0.46, 9.53], "O60": [0.76, 3.68, 10.27], "O61": [2.21, 8.35, 9.6], "O62": [2.5, 11.21, 5.72], "O63": [3.27, 2.7, 5.91], "O64": [0.99, 5.91, 0.66], "O65": [4.84, 1.06, 6.47], "O66": [6.5, 8.06, 8.6], "O67": [8.31, 7.91, 4.08], "O68": [3.19, 10.23, 2.58], "O69": [10.83, 6.69, 7.71], "O70": [9.93, 1.3, 1.49], "O71": [3.46, 3.32, 0.24], "O72": [1.38, 2.49, 1.76], "O73": [0.21, 10.65, 8.16], "O74": [9.12, 9.87, 2.11], "O75": [4.37, 1.33, 1.89], "O76": [9.16, 8.94, 8.51], "O77": [7.44, 1.4, 5.53], "O78": [3.6, 6.52, 1.88], "O79": [3.47, 8.83, 5.09], "O80": [0.75, 3.29, 4.92], "O81": [4.76, 11.59, 4.2], "O82": [8.56, 10.22, 5.97], "O83": [10.22, 3.71, 2.81], "O84": [2.68, 4.52, 3.42], "O85": [9.56, 3.7, 8.35], "O86": [0.22, 10.55, 10.66], "O87": [1.2, 8.28, 1.44], "O88": [1.98, 7.05, 3.89], "O89": [0.59, 10.74, 3.11], "O90": [9.6, 1.49, 7.09], "Si91": [9.81, 7.2, 3.74], "Si92": [3.15, 6.04, 3.4], "Si93": [1.84, 3.57, 6.14], "Si94": [4.4, 7.53, 5.61], "Si95": [0.8, 0.15, 9.53], "Si96": [2.78, 9.71, 6.39], "Si97": [9.0, 1.84, 5.51], "Si98": [4.45, 11.24, 2.57], "Si99": [10.89, 7.21, 0.93], "Si100": [6.84, 7.2, 4.36], "Si101": [6.62, 3.7, 2.58], "Si102": [10.59, 2.44, 8.05], "Si103": [8.58, 5.79, 1.21], "Si104": [3.05, 5.69, 7.61], "Si105": [7.14, 1.05, 9.25], "Si106": [7.87, 4.06, 8.36], "Si107": [10.3, 4.21, 4.35], "Si108": [3.53, 1.07, 5.26], "Si109": [7.45, 4.24, 5.35], "Pt110": [5.96, 10.59, 0.13]}}, "gap_in_hse06_ev": 4.63, "gap_in_r2scan_ev": 3.72, "levels": [{"charges": "+1/0", "above_valence_edge_in_hse06_ev": 1.67, "below_conduction_edge_in_hse06_ev": 2.96, "above_valence_edge_in_r2scan_ev": 0.62, "notes_on_hse06": ["Here the spin changes on the atoms beside the Pt, and hardly on the Pt itself."]}, {"charges": "0/−1", "above_valence_edge_in_hse06_ev": 1.8, "below_conduction_edge_in_hse06_ev": 2.83, "above_valence_edge_in_r2scan_ev": 1.2}, {"charges": "−1/−2", "above_valence_edge_in_hse06_ev": 2.03, "below_conduction_edge_in_hse06_ev": 2.6, "above_valence_edge_in_r2scan_ev": 1.53}, {"charges": "−2/−3", "above_valence_edge_in_hse06_ev": 3.67, "below_conduction_edge_in_hse06_ev": 0.96, "above_valence_edge_in_r2scan_ev": 2.98}], "vertical_levels": [{"from_charge": "+1", "to_charge": "0", "above_valence_edge_in_hse06_ev": 3.45, "below_conduction_edge_in_hse06_ev": 1.18}, {"from_charge": "0", "to_charge": "+1", "above_valence_edge_in_hse06_ev": -0.05, "below_conduction_edge_in_hse06_ev": 4.68, "notes_on_hse06": ["Here it lies within the valence band."]}, {"from_charge": "0", "to_charge": "−1", "above_valence_edge_in_hse06_ev": 2.89, "below_conduction_edge_in_hse06_ev": 1.74}, {"from_charge": "−1", "to_charge": "0", "above_valence_edge_in_hse06_ev": 0.46, "below_conduction_edge_in_hse06_ev": 4.17}, {"from_charge": "−1", "to_charge": "−2", "above_valence_edge_in_hse06_ev": 2.92, "below_conduction_edge_in_hse06_ev": 1.71}, {"from_charge": "−2", "to_charge": "−1", "above_valence_edge_in_hse06_ev": 1.16, "below_conduction_edge_in_hse06_ev": 3.47}, {"from_charge": "−2", "to_charge": "−3", "above_valence_edge_in_hse06_ev": 4.65, "below_conduction_edge_in_hse06_ev": -0.02, "notes_on_hse06": ["Here it lies within the conduction band."]}, {"from_charge": "−3", "to_charge": "−2", "above_valence_edge_in_hse06_ev": 2.52, "below_conduction_edge_in_hse06_ev": 2.11}], "u_by_charge_in_hse06_ev": {"−1": 0.23, "−2": 1.64}, "states_in_hse06": [{"charge": "+1", "unpaired_electrons": 1, "carriers": "on or beside the defect", "lowest_of_the_charges_tried_at_fermi_levels": "below 1.67 eV", "formation_energy_in_r2scan_ev": 6.45, "correction_included_in_hse06_ev": 0.28, "bonds_of_the_added_Pt": "N at 1.93, N at 1.96, N at 2.06 Å", "new_bonds_between_anions": ["N24–N36 at 1.24 Å"], "atoms_with_most_spin": [{"atom": "N24", "spin": 0.48, "from_the_added_atom_angstrom": 2.1, "bonds": "N at 1.24, Pt at 2.06, Hf at 2.16 Å"}, {"atom": "N36", "spin": 0.38, "from_the_added_atom_angstrom": 2.0, "bonds": "N at 1.24, Si at 1.80, Pt at 1.96 Å"}], "other_minima": [{"uncorrected_energy_over_this_in_hse06_ev": 0.77, "unpaired_electrons": 1}, {"uncorrected_energy_over_this_in_hse06_ev": 1.44, "unpaired_electrons": 3}, {"uncorrected_energy_over_this_in_hse06_ev": 1.84, "unpaired_electrons": 3}, {"uncorrected_energy_over_this_in_hse06_ev": 2.0, "unpaired_electrons": 3, "carriers": "some trapped elsewhere in the film"}], "unpaired_electrons_tried_in_either_method": [1, 3, 5], "starts": {"HSE06": 7, "r²SCAN": 24}, "largest_force_ev_per_angstrom": 0.038, "relaxed_positions_of_atoms_that_moved_over_0.15_angstrom": {"Hf1": [5.57, 5.83, 1.06], "Hf2": [10.62, 3.42, 0.88], "Hf3": [9.36, 10.25, 4.23], "Hf4": [1.42, 9.09, 2.94], "Hf5": [0.31, 1.41, 3.15], "Hf6": [0.71, 8.28, 8.65], "Hf7": [5.37, 3.01, 7.71], "Hf8": [9.54, 10.79, 7.76], "Hf9": [6.03, 2.81, 0.01], "Hf10": [8.28, 7.67, 9.41], "Hf11": [2.58, 6.54, 0.08], "Hf12": [9.52, 10.99, 0.7], "Hf14": [4.19, 0.34, 9.06], "Hf15": [10.59, 5.27, 9.15], "Hf16": [6.36, 11.27, 5.99], "Hf17": [3.23, 3.39, 2.1], "Hf18": [4.53, 8.11, 9.03], "Hf20": [7.62, 8.52, 1.75], "N21": [7.18, 2.61, 9.04], "N22": [5.23, 3.93, 1.82], "N23": [2.07, 5.59, 9.04], "N24": [5.72, 9.45, 13.08], "N25": [9.47, 6.91, 1.9], "N26": [2.12, 5.35, 6.17], "N27": [10.44, 7.09, 10.12], "N28": [7.5, 11.19, 7.67], "N30": [5.95, 0.57, 10.06], "N32": [9.33, 4.73, 0.03], "N34": [3.91, 9.88, 8.15], "N35": [10.31, 5.87, 4.47], "N36": [5.54, 10.73, 2.46], "N37": [9.61, 0.99, 4.27], "N38": [4.2, 6.95, 7.35], "N39": [10.72, 8.48, 4.08], "N40": [1.7, 8.5, 6.82], "O41": [6.2, 7.91, 5.53], "O42": [4.49, 6.78, 10.57], "O43": [7.56, 4.9, 2.16], "O44": [2.03, 1.01, 4.13], "O45": [8.65, 0.3, 10.03], "O46": [8.55, 9.11, 0.05], "O48": [4.42, 6.5, 4.63], "O50": [6.3, 7.07, 2.75], "O51": [7.44, 10.31, 4.79], "O52": [8.37, 5.64, 8.69], "O53": [10.73, 1.19, 8.99], "O54": [7.43, 6.78, 0.4], "O55": [7.43, 5.76, 4.87], "O56": [7.2, 2.34, 1.64], "O57": [4.37, 2.52, 9.51], "O58": [6.11, 4.58, 10.4], "O59": [2.37, 0.96, 9.78], "O60": [0.6, 3.5, 10.04], "O61": [2.43, 8.12, 9.81], "O62": [2.52, 11.23, 6.35], "O63": [3.12, 2.61, 5.81], "O64": [0.89, 5.58, 1.02], "O65": [4.93, 1.12, 7.31], "O66": [6.48, 8.25, 8.99], "O67": [8.26, 7.93, 3.89], "O68": [3.04, 10.22, 2.85], "O69": [10.81, 6.6, 7.51], "O70": [9.99, 1.53, 1.3], "O71": [3.12, 4.38, 0.3], "O73": [0.8, 10.35, 8.47], "O74": [8.53, 10.17, 2.28], "O75": [3.96, 1.48, 2.24], "O76": [9.48, 8.88, 8.39], "O77": [7.3, 1.6, 5.73], "O79": [3.98, 9.09, 5.61], "O81": [4.42, 11.83, 4.61], "O82": [10.02, 10.2, 6.06], "O84": [2.84, 4.65, 3.55], "O85": [9.55, 3.61, 8.19], "O86": [0.43, 10.75, 10.9], "O87": [1.15, 8.02, 1.3], "O88": [2.12, 7.31, 3.92], "O89": [0.17, 10.73, 2.64], "O90": [9.74, 1.52, 6.84], "Si92": [3.24, 6.21, 3.54], "Si94": [4.62, 7.6, 5.83], "Si95": [0.98, 0.16, 9.69], "Si96": [2.92, 9.67, 6.77], "Si98": [4.0, 11.48, 3.01], "Si99": [10.84, 6.92, 0.84], "Si101": [6.68, 3.53, 2.59], "Si102": [10.64, 2.41, 7.89], "Si103": [8.49, 5.66, 1.07], "Si105": [7.38, 0.82, 9.15], "Si108": [3.0, 1.03, 5.4], "Pt110": [5.79, 10.77, 0.52]}}, {"charge": "0", "unpaired_electrons": 0, "carriers": "on or beside the defect", "lowest_of_the_charges_tried_at_fermi_levels": "above 1.67 eV and below 1.80 eV", "formation_energy_in_r2scan_ev": 7.07, "bonds_of_the_added_Pt": "N at 1.80, N at 1.84, N at 1.87 Å", "other_minima": [{"uncorrected_energy_over_this_in_hse06_ev": 0.15, "unpaired_electrons": 0}, {"uncorrected_energy_over_this_in_hse06_ev": 0.48, "unpaired_electrons": 2}, {"uncorrected_energy_over_this_in_hse06_ev": 0.76, "unpaired_electrons": 2}], "unpaired_electrons_tried_in_either_method": [0, 2, 4], "starts": {"HSE06": 4, "r²SCAN": 22}, "largest_force_ev_per_angstrom": 0.011, "relaxed_positions_of_atoms_that_moved_over_0.15_angstrom": {"Hf10": [8.13, 7.66, 9.66], "Hf12": [9.51, 10.9, 0.46], "Hf14": [4.26, 0.15, 8.79], "Hf20": [7.36, 9.11, 2.16], "N24": [4.21, 9.91, 10.03], "N30": [5.84, 0.82, 10.32], "N36": [5.72, 10.29, 2.04], "O46": [8.09, 9.33, 0.19], "O59": [2.35, 0.67, 9.31], "O74": [9.18, 10.03, 2.23], "O75": [4.44, 1.32, 2.11], "O81": [4.73, 11.54, 4.35], "O86": [0.36, 10.57, 10.55], "Si98": [4.43, 11.21, 2.74], "Pt110": [5.51, 10.67, 0.24]}}, {"charge": "−1", "unpaired_electrons": 1, "carriers": "on or beside the defect", "lowest_of_the_charges_tried_at_fermi_levels": "above 1.80 eV and below 2.03 eV", "formation_energy_in_r2scan_ev": 8.27, "correction_included_in_hse06_ev": -0.07, "bonds_of_the_added_Pt": "N at 1.88, N at 1.92, N at 1.95 Å", "atoms_with_most_spin": [{"atom": "Pt110", "spin": 0.4}, {"atom": "N24", "spin": 0.29, "from_the_added_atom_angstrom": 1.9, "bonds": "Pt at 1.88, Hf at 2.01, Hf at 2.10 Å"}, {"atom": "N30", "spin": 0.12, "from_the_added_atom_angstrom": 2.0, "bonds": "Si at 1.71, Pt at 1.95, Hf at 2.20, Hf at 2.23 Å"}], "other_minima": [{"uncorrected_energy_over_this_in_hse06_ev": 0.28, "unpaired_electrons": 1}], "unpaired_electrons_tried_in_either_method": [1, 3], "starts": {"HSE06": 2, "r²SCAN": 21}, "largest_force_ev_per_angstrom": 0.014, "relaxed_positions_of_atoms_that_moved_over_0.15_angstrom": {"Hf3": [9.65, 10.26, 4.4], "Hf7": [5.35, 2.92, 7.46], "Hf8": [9.05, 10.62, 7.5], "Hf10": [8.2, 7.63, 9.48], "Hf16": [6.2, 11.07, 6.07], "Hf20": [7.5, 8.86, 1.81], "N24": [4.46, 9.91, 10.15], "N25": [9.58, 6.96, 1.98], "N27": [10.37, 7.3, 10.17], "N33": [6.92, 4.19, 6.97], "N34": [4.22, 9.91, 7.43], "N36": [5.99, 10.21, 2.39], "N37": [9.69, 1.04, 4.41], "N40": [1.59, 8.63, 6.8], "O46": [8.4, 9.27, 0.03], "O51": [7.96, 10.22, 5.66], "O59": [2.39, 0.61, 9.41], "O65": [4.65, 1.15, 6.72], "O67": [8.27, 8.04, 3.95], "O68": [3.29, 10.16, 2.66], "O70": [9.89, 1.45, 1.54], "O73": [0.17, 10.44, 8.63], "O74": [8.9, 10.17, 2.35], "O75": [4.48, 1.26, 2.2], "O76": [9.2, 8.75, 8.14], "O77": [7.22, 1.47, 5.7], "O81": [4.68, 11.58, 4.45], "O82": [10.41, 10.42, 6.17], "O86": [0.47, 10.95, 11.05], "Si95": [0.87, 0.2, 9.7], "Si97": [8.79, 1.87, 5.52], "Si98": [4.57, 11.13, 2.83], "Si108": [3.4, 1.1, 5.37], "Pt110": [5.74, 10.63, 0.53]}}, {"charge": "−2", "unpaired_electrons": 0, "carriers": "on or beside the defect", "lowest_of_the_charges_tried_at_fermi_levels": "above 2.03 eV and below 3.67 eV", "formation_energy_in_r2scan_ev": 9.8, "correction_included_in_hse06_ev": 0.14, "bonds_of_the_added_Pt": "N at 1.94, N at 1.96, N at 2.00 Å", "unpaired_electrons_tried_in_either_method": [0, 2], "starts": {"HSE06": 1, "r²SCAN": 30}, "largest_force_ev_per_angstrom": 0.03, "relaxed_positions_of_atoms_that_moved_over_0.15_angstrom": {"Hf3": [9.65, 10.25, 4.41], "Hf8": [9.03, 10.61, 7.51], "Hf10": [8.2, 7.63, 9.5], "Hf16": [6.19, 11.06, 6.06], "Hf20": [7.48, 8.86, 1.83], "N27": [10.38, 7.29, 10.18], "N33": [6.92, 4.18, 6.97], "N34": [4.24, 9.92, 7.39], "N36": [6.04, 10.19, 2.52], "N37": [9.7, 1.03, 4.41], "N40": [1.58, 8.64, 6.81], "O46": [8.41, 9.25, 0.03], "O50": [6.25, 7.31, 2.74], "O51": [7.96, 10.2, 5.66], "O62": [2.45, 11.21, 5.86], "O65": [4.67, 1.17, 6.7], "O67": [8.26, 8.02, 3.96], "O68": [3.3, 10.15, 2.66], "O70": [9.88, 1.46, 1.56], "O73": [0.17, 10.44, 8.63], "O74": [8.92, 10.14, 2.36], "O75": [4.47, 1.26, 2.21], "O76": [9.2, 8.74, 8.16], "O77": [7.23, 1.45, 5.67], "O81": [4.66, 11.58, 4.46], "O82": [10.4, 10.42, 6.17], "O86": [0.4, 10.93, 11.07], "Si95": [0.83, 0.2, 9.73], "Si97": [8.79, 1.86, 5.51], "Si98": [4.6, 11.11, 2.82], "Si108": [3.4, 1.1, 5.37], "Pt110": [5.81, 10.64, 0.64]}}, {"charge": "−3", "unpaired_electrons": 1, "carriers": "on or beside the defect", "lowest_of_the_charges_tried_at_fermi_levels": "above 3.67 eV", "formation_energy_in_r2scan_ev": 12.78, "correction_included_in_hse06_ev": 0.6, "bonds_of_the_added_Pt": "N at 2.00, N at 2.05, N at 2.16, Hf at 2.58 Å", "atoms_with_most_spin": [{"atom": "Pt110", "spin": 0.48}, {"atom": "N36", "spin": 0.21, "from_the_added_atom_angstrom": 2.0, "bonds": "Si at 1.71, Pt at 2.05, Hf at 2.06 Å"}, {"atom": "N30", "spin": 0.14, "from_the_added_atom_angstrom": 2.2, "bonds": "Si at 1.67, Hf at 2.13, Pt at 2.16, Hf at 2.22 Å"}], "unpaired_electrons_tried_in_either_method": [1, 3], "starts": {"HSE06": 1, "r²SCAN": 29}, "largest_force_ev_per_angstrom": 0.013, "relaxed_positions_of_atoms_that_moved_over_0.15_angstrom": {"Hf3": [9.56, 10.25, 4.41], "Hf5": [0.4, 1.43, 3.37], "Hf7": [5.5, 2.83, 7.52], "Hf8": [8.96, 10.64, 7.51], "Hf10": [8.19, 7.65, 9.52], "Hf11": [2.64, 6.89, -0.16], "Hf14": [4.41, 0.09, 9.01], "Hf16": [6.03, 11.05, 6.1], "Hf20": [7.4, 8.9, 1.85], "N21": [7.14, 2.71, 9.07], "N24": [4.44, 9.84, 10.02], "N27": [10.35, 7.32, 10.17], "N28": [6.72, 11.41, 7.92], "N33": [6.93, 4.25, 7.02], "N34": [4.3, 9.92, 7.28], "N36": [6.09, 10.26, 2.67], "N37": [9.58, 1.03, 4.43], "N40": [1.59, 8.65, 6.79], "O44": [2.43, 1.45, 3.9], "O45": [8.61, 0.27, 9.78], "O46": [8.37, 9.26, 0.02], "O47": [3.99, 4.22, 7.79], "O49": [6.46, 3.65, 4.27], "O50": [6.25, 7.3, 2.75], "O51": [7.86, 10.26, 5.72], "O52": [8.34, 5.65, 8.88], "O57": [4.44, 2.28, 9.14], "O59": [2.38, 0.71, 9.45], "O63": [3.09, 2.73, 5.74], "O65": [4.55, 1.2, 6.7], "O67": [8.27, 8.05, 3.98], "O70": [9.83, 1.42, 1.51], "O71": [3.41, 3.18, 0.31], "O73": [0.23, 10.49, 8.58], "O74": [8.94, 10.14, 2.32], "O75": [4.48, 1.29, 2.2], "O76": [9.19, 8.8, 8.18], "O77": [7.13, 1.56, 5.83], "O80": [0.6, 3.32, 4.94], "O81": [4.62, 11.64, 4.45], "O82": [10.31, 10.4, 6.18], "O86": [0.43, 10.93, 11.03], "O89": [0.53, 10.79, 3.27], "Si95": [0.87, 0.23, 9.7], "Si97": [8.71, 1.89, 5.54], "Si98": [4.63, 11.13, 2.81], "Si105": [7.17, 0.98, 9.39], "Si108": [3.33, 1.11, 5.33], "Si109": [7.39, 4.39, 5.42], "Pt110": [5.67, 10.4, 0.67]}}]}